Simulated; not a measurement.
{"formula": "Ca2BeSi2O7", "space_group": "P-42_1m", "property": "large polarons", "method": {"name": "r²SCAN, by Fröhlich's model and Feynman's solution of it, from the band masses, the Born charges and the vibrations at Γ", "program": "dft", "known_error": "In our tests on six simple semiconductors and halides, the electrons' coupling lay within 20% of the value that follows from measurements in five (listed by Devreese, arXiv:cond-mat/0004497) and was half of it in CuCl (whose measured phonon we took from memory), and holes, edges of d or f bands and compounds of Pb, Bi or Po weren't tested."}, "notes": ["Masses are in electron masses, at the polar phonons' energy from each band edge, and α is the Fröhlich coupling. The model leaves out short-range forces, which can trap a carrier whatever its α.", "Here k is in the reciprocal vectors of the cell that is given.", "The remaining notes are on the crystal's structure and ground state.", "The gap in r²SCAN is typically 20 to 30% too narrow, by our tests."], "values": {"electron_frohlich_coupling": 2.41, "electron_polaron_binding_meV": 174, "electron_polaron_mass_m_e": 0.86, "hole_frohlich_coupling": null, "hole_polaron_binding_meV": null, "hole_polaron_mass_m_e": null, "mean_longitudinal_polar_phonon_meV": 70}, "structure": {"cell": {"a": 7.411, "c": 4.984}, "sites": [["Ca", "4e", 0.164, 0.664, 0.4872], ["Be", "2a", 0, 0, 0], ["Si", "4e", 0.3526, 0.8526, 0.0397], ["O", "2c", 0, 0.5, 0.8338], ["O", "4e", 0.3598, 0.8598, 0.7185], ["O", "8f", 0.0863, 0.1647, 0.8185]], "relaxed_in": "r²SCAN", "starting_structure": "a measured one from the Crystallography Open Database"}, "ground_state": {"method": "r²SCAN", "program": "dft", "energy_above_hull_meV_per_atom": 0, "magnetic_order": "none"}, "notes_on_the_results": {"notes": ["ε∞ is 2.85 and ε₀ is 8.28, and 1/ε∞ − 1/ε₀, as a mean over directions, is 0.229. The longitudinal polar modes that screen most lie between 26 and 134 meV. One mean stands for them only roughly.", "Electrons, at Γ: the conductivity mass is 0.53, and α uses ⟨√m⟩² = 0.52. Summed over the polar modes, α is 2.41, and with a mean phonon of 70 meV the length √(ħ/2mω) is 10.3 Å. The polaron is bound by 174 meV, and its mass is 0.86.", "Holes, at a point near k = (0.32, 0.26, 0.5): the conductivity mass is 5.9, and α uses ⟨√m⟩² = 6.2. Summed over the polar modes, α is 8.32, and with a mean phonon of 70 meV the length √(ħ/2mω) is 3.0 Å. The polaron is bound by 714 meV, and its mass is 330. With the band's anisotropy, the coupling adds to the polaron's mass, to first order, as α = 10.25 would in a round band. By direction and band, the masses run from about 2.2 to 23 or more, so one mass stands for them only roughly. The polaron's binding and mass are unsure, since so strongly coupled a carrier may well trap itself and hop, which a large polaron's model doesn't describe. None of these numbers for the holes counts as a value, since in some directions their band turns back short of the energy at which its mass is fitted, so that the fitted masses jump from one direction to the next.", "Each band within 0.12 eV of an edge is calculated out to 0.4 Å⁻¹ from it, and interpolated smoothly between the calculated directions. The conductivity mass is from the carriers' mean squared speed in those bands, by Boltzmann's weights. Their kT is set to two fifths of the phonons' energy, so that a parabolic band's current would be carried at that energy.", "For the coupling and the range of masses, a band is taken as a parabola in each direction, which understates α and the polaron's mass where it flattens further out. Where it doesn't reach the phonons' energy, the parabola is fitted where it comes nearest to that, and is rough. In the coupling, a split-off band counts by its Boltzmann factor at 300 K, or is left out if it's over 0.04 eV away and flat in some direction. A polaron's mass is the conductivity mass times the factor that Feynman's whole solution gives for the ellipsoid that best fits its band."]}, "run_times": {"this_property": ["r²SCAN DFPT Γ-point phonons, permittivity and Born charges with their ground state (24 atoms, 45 k-points, further k-points of its own for the field's response): 30 s on 16 vCPUs (AMD EPYC).", "r²SCAN single point with band energies, 2 runs (24 atoms, 45 k-points): 16 s (bands at 49 k-points) and 23 s (bands at 197 k-points) on 16 vCPUs (AMD EPYC).", "r²SCAN single point with band energies (24 atoms, 45 k-points, bands at 1 k-point): 8 s on 4 vCPUs (AMD EPYC).", "Together these used 19 vCPU-minutes."]}}